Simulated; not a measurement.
{"formula": "SnGe2Br6", "space_group": "P-3m1", "property": "effective masses", "method": {"name": "r²SCAN+rVV10 without spin–orbit coupling or phonons, as the bare bands' conductivity masses, averaged over each edge's carriers at 300 K", "program": "The DFT code and BoltzTraP2 26.3.1", "known_error": "We have no test on bands as narrow as its holes', whose masses depend strongly on the functional, and whose real carriers often hop as small polarons, while in our tests the electrons' masses of 12 semiconductors were 8% off HSE06's."}, "notes": ["A carrier's mass is the harmonic mean over directions.", "The distance to the next band is the least at one k-point, among the states within 0.1 eV of the edge.", "Spin–orbit coupling on its heavy atoms can change the masses markedly.", "Coordinates of k are in the reciprocal axes of the conventional cell.", "The remaining notes are on the crystal's structure and ground state.", "The gap of a halide in r²SCAN+rVV10 is typically 25 to 35% too narrow, by our tests."], "values": {"electron_mass_mₑ": 0.47, "electron_masses_by_direction_mₑ": {"in the ab plane": 0.32, "along c": 9.6}, "electron_density_of_states_mass_mₑ": 0.62, "effective_density_of_conduction_states_at_300_K_per_cm3": 1.2e+19, "conduction_bottom_at": "A", "distance_to_the_next_conduction_band_eV": 0.06, "hole_mass_mₑ": 5.5, "hole_masses_by_direction_mₑ": {"in the ab plane": 3.9, "along c": 32}, "hole_density_of_states_mass_mₑ": 9.5, "effective_density_of_valence_states_at_300_K_per_cm3": 7.4e+20, "valence_top_at": "near k = (0.07, 0.07, 0.5)", "distance_to_the_next_valence_band_eV": 0.27}, "structure": {"cell": {"a": 4.076, "c": 19.178}, "sites": [["Sn", "1a", 0, 0, 0], ["Ge", "2d", "1/3", "2/3", 0.3374], ["Br", "2c", 0, 0, 0.2556], ["Br", "2d", "1/3", "2/3", 0.0942], ["Br", "2d", "1/3", "2/3", 0.5808]], "relaxed_in": "r²SCAN+rVV10", "starting_structure": "a calculated one from the Open Quantum Materials Database"}, "ground_state": {"method": "r²SCAN+rVV10", "program": "dft", "energy_above_hull_meV_per_atom": 38, "magnetic_order": "none"}, "run_times": {"this_property": ["r²SCAN+rVV10 single point with band energies, 3 runs (9 atoms, 36 k-points): from 7 s (bands at 1 k-point) to 16 s (bands at 52 k-points) on 4 vCPUs (Intel Xeon), summing to 35 s.", "r²SCAN+rVV10 single point with band energies, 4 runs (9 atoms, 36 k-points): from 5 s (bands at 196 k-points) to 28 s (bands at 320 k-points) on 16 vCPUs (Intel Xeon), summing to 59 s.", "BoltzTraP2, band interpolation and Boltzmann transport (9 atoms, 5 bands, 398 irreducible k-points): 13 s on 4 vCPUs (AMD EPYC).", "Together these used 19 vCPU-minutes."]}}